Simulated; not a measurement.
{"material": "I4/mmm HfH₂(101) on P-3m1 SiTe₂(10-10)", "family": "joints between two conductors", "design": {"substrate": "SiTe2", "film": "HfH2", "fit": 1}, "method": "One abrupt interface between two stoichiometric slabs in vacuum, at 0 K, with the film strained to the substrate. Indices are on the axes of each space group's standard setting. Each crystal was relaxed beforehand in r²SCAN+rVV10 in VASP. The learned potential PET-MAD ranked its faces and endings, and with D3 chose the arrangement, and but for magnetic metals and some other magnets set the film's thinning and inner displacements and each slab's far face, which DFT holds as they are. r²SCAN+rVV10 in our DFT code (PAW, 480 eV, dipole correction) relaxed up to 6 Å on each side of the interface, and the same atoms of each slab alone, for up to three pairs of endings. The values are those of the pair with the highest work of separation less the cost of its two cuts, which is the potential's less what the bare slabs gain in DFT. That pair's bare substrate is then looked up in a table, made once beforehand, of the slabs that this library's calculations relaxed for the same cut of that face. The lowest in the same cell and on the same k-mesh is taken, unless one on another mesh, or in a smaller cell that tiles this one, is clearly lower. Any with more paired anions is passed over. The table's slab is run as it stands, in this cell and on this k-mesh, and here it's 0.06 J/m² lower than the search's own. So the work of separation, the substrate's bare levels and the contact potential are that slab's. The bare film is the search's own, and may not be its lowest.", "check_against_measurements": {"summary": "The works were compared with published values for 30 pairs. The 6 pairs of solid elements, whose values rest on estimated surface energies, were 0.27 J/m² off (root mean square), but the 24 of a metal on a carbide, nitride or boride, mostly measured as liquid drops and then raised by 28% (the median by which the solid metals' calculated surface energies exceed their liquids' measured surface tensions), were 1.3 J/m² too high on average, and their differences hardly beat predicting none (1.15 against 1.26 J/m²). The work functions of 41 faces, nearly all of elements, were 0.31 eV off, and 0.11 eV too low on average. Works between other compounds, and the distance, are unchecked. About a fifth of the library was added after this comparison: most of its magnets, ordered alloys and semimetals, every crystal of over 24 atoms, and those with Pr, Nd or a noble gas.", "properties": {"work of separation": {"bar": "missed, with an error in a change of 1.18 J/m², against a bar of 0.45 and 1.44 for predicting no change", "least_change_taken_as_resolved": "1.45 J/m²"}, "contact potential": {"bar": "missed, with an error in a change of 0.41 eV, against a bar of 0.30 and 0.82 for predicting no change", "least_change_taken_as_resolved": "0.45 eV"}}}, "warnings": ["Nothing tests how far the two crystals would react in time, or whether this interface could be grown. Other faces, endings or oxygen contents can give very different values."], "caution": "Some of these results are doubtful; see the notes after them.", "substrate": {"formula": "SiTe2", "space_group": "P-3m1", "lattice_lengths_A": [3.786, 3.786, 6.783], "face": "(10-10)", "cells_in_the_ending": 1, "outer_planes_before_relaxing": "Te, Si at 1.1 Å, Te at 2.2 Å", "on_the_relaxed_bare_face": "each element's outermost atom lies at a depth of 0.0 Å for Te and 2.0 Å for Si", "bare_work_function_eV": 5.24}, "film": {"formula": "HfH2", "space_group": "I4/mmm", "lattice_lengths_A": [3.45, 3.45, 4.309], "face": "(101)", "cells_in_the_ending": 1, "outer_planes_before_relaxing": "H, Hf at 0.7 Å, H at 1.3 Å, H at 2.7 Å", "on_the_relaxed_bare_face": "each element's outermost atom lies at a depth of 0.0 Å for H and 0.8 Å for Hf", "note": "The lattice lengths are the unstrained crystal's, and the bare levels the strained film's.", "bare_work_function_eV": 3.75}, "fit": "8 cells of HfH₂(101) on 3 of SiTe₂(10-10), with [010] along [0001], in 77.0 Å² and 132 atoms; the film is strained by +2.9% and −1.7% in the plane and −0.5% along its normal", "values": {"work_of_separation_J_per_m2": 1.12, "shortest_distance_across_A": 2.56, "contact_potential_eV": -1.49}, "standard_errors": {}, "definitions": {"work_of_separation_J_per_m2": "The energy to part the interface into two relaxed slabs, with the film still strained.", "shortest_distance_across_A": "The shortest distance between an atom of the substrate and one of the film.", "contact_potential_eV": "The film's work function less the substrate's, on the bare faces that join."}, "search": ["the learned potential PET-MAD, with D3's dispersion, relaxed 32 placings, and has a work of separation of 1.50 J/m² for this one, against its own bare slabs", "SiTe₂ ends, before relaxing and in one cell of its face, in Te, Si at 1.1 Å, Te at 2.2 Å", "HfH₂ ends, before relaxing and in one cell of its face, in H, Hf at 0.7 Å, H at 1.3 Å, H at 2.7 Å"], "other_endings": [], "bonding": "shortest distance across 2.56 Å (H–Si, the film's atom first); contacts within 1.17 times their covalent radii and 0.7 Å of both atoms' shortest: Hf–Si 3.9 per nm² at 2.70–2.98 Å, Hf–Te 14.3 per nm² at 2.79–3.02 Å", "structure": {"cell_A": [[0.0, 6.783, 0.0], [-11.358, 0.0, 0.0], [0.0, 0.0, 38.4]], "symbols": "Te Si Te Te Si Te Te Si Te Te Si Te Te Si Te Te Si Te Te Si Te Te Si Te Te Si Te Te Si Te Te Si Te Te Si Te H Hf H H Hf H H Hf H H Hf H H Hf H H Hf H H Hf H H Hf H H Hf H H Hf H H Hf H H Hf H H Hf H H Hf H H Hf H H Hf H H Hf H H Hf H H Hf H H Hf H H Hf H H Hf H H Hf H H Hf H H Hf H H Hf H H Hf H H Hf H H Hf H H Hf H H Hf H H Hf H", "substrate_atoms": 36, "positions_from_the_learned_potential_A": [[-8.33, 1.32, 7.55], [-6.44, 0.65, 9.08], [-3.34, 5.19, 10.02], [-5.81, 1.76, 11.28], [-7.51, 6.73, 12.31], [-5.68, 5.17, 13.39], [-7.57, 1.61, 14.48], [-5.64, 6.78, 15.39], [-3.62, 5.33, 17.04], [-5.62, 0.8, 19.55], [-7.87, 5.8, 19.26], [-5.58, 4.0, 19.67], [-4.55, 1.32, 7.55], [-2.65, 0.65, 9.08], [-10.91, 5.19, 10.02], [-2.02, 1.76, 11.28], [-3.73, 6.73, 12.31], [-1.89, 5.17, 13.39], [-3.79, 1.61, 14.48], [-1.87, 6.77, 15.52], [-0.08, 5.08, 16.51], [-1.72, 1.67, 17.54], [-2.72, 6.72, 19.12], [-1.89, 3.63, 19.93], [-0.76, 1.32, 7.55], [-10.22, 0.65, 9.08], [-7.13, 5.19, 10.02], [-9.59, 1.76, 11.28], [-11.3, 6.73, 12.31], [-9.46, 5.17, 13.39], [-11.36, 1.61, 14.48], [-9.43, 6.7, 15.44], [-7.4, 5.27, 16.7], [-9.55, 0.93, 18.96], [-0.15, 6.04, 18.91], [-9.73, 4.04, 19.2], [-0.71, 0.68, 30.85], [-10.16, 0.67, 30.06], [-2.53, 0.68, 29.39], [-9.89, 0.68, 28.05], [-2.27, 0.68, 27.32], [-0.33, 0.68, 26.67], [-2.07, 0.67, 25.31], [-0.14, 0.65, 24.67], [-9.57, 0.67, 24.0], [-0.03, 0.6, 22.63], [-0.98, 5.76, 21.72], [-1.76, 0.78, 21.33], [-6.39, 0.68, 30.85], [-4.48, 0.67, 30.06], [-8.21, 0.68, 29.39], [-4.21, 0.68, 28.05], [-7.95, 0.68, 27.32], [-6.01, 0.68, 26.67], [-7.73, 0.69, 25.3], [-5.82, 0.66, 24.59], [-3.91, 0.67, 23.89], [-5.7, 0.64, 22.57], [-6.64, 5.78, 21.67], [-7.63, 0.73, 21.38], [-3.55, 2.38, 30.85], [-1.64, 2.37, 30.06], [-5.37, 2.37, 29.39], [-1.38, 2.38, 28.05], [-5.11, 2.37, 27.32], [-3.17, 2.37, 26.67], [-4.97, 2.37, 25.3], [-3.04, 2.33, 24.69], [-1.09, 2.38, 24.12], [-2.87, 2.28, 22.68], [-3.71, 0.61, 21.76], [-4.63, 2.34, 21.58], [-0.71, 4.07, 30.85], [-10.16, 4.07, 30.06], [-2.53, 4.07, 29.39], [-9.89, 4.07, 28.05], [-2.27, 4.07, 27.32], [-0.33, 4.07, 26.67], [-2.1, 4.07, 25.3], [-0.15, 4.1, 24.69], [-9.57, 4.08, 24.06], [-11.34, 4.13, 22.63], [-0.89, 2.34, 22.17], [-1.84, 4.12, 22.73], [-9.23, 2.38, 30.85], [-7.32, 2.37, 30.06], [-11.05, 2.37, 29.39], [-7.05, 2.38, 28.05], [-10.79, 2.37, 27.32], [-8.85, 2.37, 26.67], [-10.6, 2.38, 25.32], [-8.66, 2.37, 24.66], [-6.74, 2.37, 23.93], [-8.54, 2.38, 22.62], [-9.48, 0.7, 21.93], [-10.43, 2.38, 21.42], [-6.39, 4.07, 30.85], [-4.48, 4.07, 30.06], [-8.21, 4.07, 29.39], [-4.21, 4.07, 28.05], [-7.95, 4.07, 27.32], [-6.01, 4.07, 26.67], [-7.75, 4.07, 25.31], [-5.85, 4.08, 24.62], [-3.9, 4.06, 24.01], [-5.74, 4.08, 22.62], [-6.6, 2.37, 21.84], [-7.62, 4.04, 21.43], [-3.55, 5.77, 30.85], [-1.64, 5.76, 30.06], [-5.37, 5.76, 29.39], [-1.38, 5.77, 28.05], [-5.11, 5.77, 27.32], [-3.17, 5.77, 26.67], [-4.93, 5.76, 25.3], [-2.99, 5.79, 24.64], [-1.05, 5.78, 23.92], [-2.84, 5.82, 22.58], [-3.77, 4.04, 21.99], [-4.64, 5.72, 21.53], [-9.23, 5.77, 30.85], [-7.32, 5.76, 30.06], [-11.05, 5.76, 29.39], [-7.05, 5.77, 28.05], [-10.79, 5.77, 27.32], [-8.85, 5.77, 26.67], [-10.56, 5.77, 25.31], [-8.62, 5.78, 24.64], [-6.73, 5.77, 23.87], [-8.53, 5.79, 22.6], [-9.47, 4.08, 22.01], [-10.37, 5.78, 21.37]], "relaxed_positions_A": [[-8.33, 1.32, 7.55], [-6.44, 0.65, 9.08], [-3.34, 5.19, 10.02], [-5.81, 1.76, 11.28], [-7.51, 6.73, 12.31], [-5.68, 5.17, 13.39], [-7.57, 1.61, 14.48], [-5.66, 6.78, 15.46], [-3.58, 5.35, 17.06], [-5.62, 0.72, 19.53], [-7.98, 5.69, 19.29], [-5.56, 3.98, 19.63], [-4.55, 1.32, 7.55], [-2.65, 0.65, 9.08], [-10.91, 5.19, 10.02], [-2.02, 1.76, 11.28], [-3.73, 6.73, 12.31], [-1.89, 5.17, 13.39], [-3.79, 1.61, 14.48], [-1.87, 6.8, 15.5], [-0.08, 5.13, 16.51], [-1.79, 1.76, 17.51], [-2.65, 6.76, 19.12], [-1.93, 3.6, 19.98], [-0.76, 1.32, 7.55], [-10.22, 0.65, 9.08], [-7.13, 5.19, 10.02], [-9.59, 1.76, 11.28], [-11.3, 6.73, 12.31], [-9.46, 5.17, 13.39], [-11.36, 1.61, 14.48], [-9.42, 6.71, 15.49], [-7.43, 5.14, 16.76], [-9.48, 0.94, 18.96], [-0.14, 6.14, 18.9], [-9.92, 4.04, 19.27], [-0.83, 0.66, 30.91], [-10.28, 0.65, 30.11], [-2.65, 0.65, 29.44], [-10.01, 0.66, 28.11], [-2.39, 0.66, 27.38], [-0.45, 0.65, 26.73], [-2.12, 0.66, 25.36], [-0.15, 0.63, 24.71], [-9.58, 0.65, 24.03], [-0.02, 0.59, 22.68], [-0.97, 5.76, 21.74], [-1.75, 0.78, 21.38], [-6.51, 0.66, 30.91], [-4.6, 0.65, 30.11], [-8.33, 0.65, 29.44], [-4.34, 0.66, 28.11], [-8.07, 0.66, 27.38], [-6.13, 0.65, 26.73], [-7.77, 0.67, 25.35], [-5.83, 0.65, 24.63], [-3.92, 0.66, 23.94], [-5.69, 0.62, 22.59], [-6.61, 5.75, 21.62], [-7.62, 0.71, 21.39], [-3.67, 2.35, 30.91], [-1.76, 2.35, 30.11], [-5.49, 2.35, 29.44], [-1.5, 2.35, 28.11], [-5.23, 2.35, 27.38], [-3.29, 2.35, 26.73], [-4.99, 2.35, 25.35], [-3.05, 2.33, 24.74], [-1.1, 2.37, 24.16], [-2.87, 2.27, 22.72], [-3.7, 0.61, 21.79], [-4.58, 2.34, 21.54], [-0.83, 4.05, 30.91], [-10.28, 4.04, 30.11], [-2.65, 4.04, 29.44], [-10.01, 4.05, 28.11], [-2.39, 4.05, 27.38], [-0.45, 4.05, 26.73], [-2.14, 4.06, 25.34], [-0.15, 4.09, 24.74], [-9.59, 4.08, 24.1], [-11.33, 4.13, 22.61], [-0.84, 2.34, 22.22], [-1.85, 4.09, 22.74], [-9.35, 2.35, 30.91], [-7.44, 2.35, 30.11], [-11.17, 2.35, 29.44], [-7.17, 2.35, 28.11], [-10.91, 2.35, 27.38], [-8.97, 2.35, 26.73], [-10.64, 2.36, 25.38], [-8.67, 2.36, 24.7], [-6.76, 2.35, 23.94], [-8.49, 2.37, 22.63], [-9.48, 0.71, 21.97], [-10.39, 2.37, 21.45], [-6.51, 4.05, 30.91], [-4.6, 4.04, 30.11], [-8.33, 4.04, 29.44], [-4.34, 4.05, 28.11], [-8.07, 4.05, 27.38], [-6.13, 4.05, 26.73], [-7.79, 4.05, 25.36], [-5.87, 4.05, 24.65], [-3.92, 4.06, 24.05], [-5.75, 4.08, 22.64], [-6.57, 2.35, 21.82], [-7.61, 4.0, 21.4], [-3.67, 5.74, 30.91], [-1.76, 5.74, 30.11], [-5.49, 5.74, 29.44], [-1.5, 5.74, 28.11], [-5.23, 5.74, 27.38], [-3.29, 5.74, 26.73], [-4.97, 5.74, 25.34], [-3.02, 5.78, 24.7], [-1.07, 5.76, 23.95], [-2.84, 5.8, 22.62], [-3.78, 4.03, 22.04], [-4.62, 5.72, 21.53], [-9.35, 5.74, 30.91], [-7.44, 5.74, 30.11], [-11.17, 5.74, 29.44], [-7.17, 5.74, 28.11], [-10.91, 5.74, 27.38], [-8.97, 5.74, 26.73], [-10.59, 5.76, 25.35], [-8.63, 5.76, 24.69], [-6.73, 5.75, 23.9], [-8.48, 5.78, 22.63], [-9.43, 4.08, 22.07], [-10.34, 5.79, 21.43]], "largest_force_eV_per_A": 0.071}, "notes_on_the_results": {"warnings": ["The joined cell has rearranged, moving an atom of Te in SiTe₂ by 2.0 Å and an atom of H in HfH₂ by 1.4 Å, and another search could end elsewhere.", "The crystals have begun to react or mix, and the values include that. These atoms have lost at least half of their shortest bonds to their own crystal, and are bonded to the other: 1 Te of SiTe₂ (from Si to Hf).", "Alone, the slab of SiTe₂ has rearranged, moving an atom of Te by 2.8 Å. Its bare levels are that slab's, and the work is measured against it.", "In the joined cell, through much of the slab of SiTe₂, some distances between neighbours have changed by about 0.3 Å beyond any strain, so it may no longer have the structure that is named.", "The method joins the film to the table's slab again only where under 0.5 J/m² of work is left, so this joined cell is the search's own, and may not be the lowest. A lower one would have a higher work, and could have another line-up and dipole.", "The comparison with measurements had each search's own bare slabs and joined cell, so it doesn't test a work that is found this way."]}, "run_times": ["structure search with the learned potential PET-MAD and D3 (132 atoms): 483 s on 16 vCPUs (AMD EPYC).", "r²SCAN+rVV10 relaxation of a slab in our DFT code, 3 runs (36 to 132 atoms): 70 to 330 s each on 16 vCPUs (AMD EPYC, Intel Xeon).", "r²SCAN+rVV10 single point of a slab in our DFT code, 3 runs (36 to 132 atoms): 49 to 433 s each on 16 vCPUs (AMD EPYC, Intel Xeon).", "r²SCAN+rVV10 single point of the table's slab in our DFT code (36 atoms): 37 s on 16 vCPUs (AMD EPYC)."]}